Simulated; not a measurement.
{"formula": "Rb2MgUTe4", "space_group": "P2/m", "property": "magnetic ground state among collinear orders", "method": {"name": "r²SCAN+rVV10", "program": "dft", "known_error": "On compounds of Ce, Yb and the actinides in our tests, it told rightly whether a magnet has a net moment or is an antiferromagnet in 29 of 41, and gave moments to 30 of 43 that have no magnetic order. Its competing phases and elements may have used any of our builds. Put on one zero, their energies agreed within 0.13 meV per atom in nine of ten, but about one magnetic run in fifty ended in another state."}, "notes": ["The moments are spins alone, and a site's is that within a sphere whose radius is about 0.4 of its atom's shortest bond.", "A label such as Te1 counts that element's sites, in the structure's order.", "The values with spin–orbit coupling rest on a further run, with no atom moved and the spins started along c. All the others leave it out. A small change in an actinide's spin doesn't show that the coupling matters little.", "The polarisation is averaged over about 0.1 eV.", "A partly filled 5f shell has several states in r²SCAN, and a calculation can end in one that is up to 0.1 eV per atom above the lowest, with another gap and another ranking of the magnetic orders. In our tests, r²SCAN's volumes for metals with moments on uranium ran from 4% too small to 7% too large.", "The moments on uranium are the spins alone, without the orbital moment, which opposes the spin and is usually as large or larger. The real moments on uranium, and their order, may be quite different, and in many such metals they vanish.", "r²SCAN+rVV10 can give a metal moments that are too large, or that the real one lacks, and can choose the wrong order."], "caution": "Some of these results are doubtful; see the notes after them.", "structure": {"cell": {"a": 7.643, "b": 4.489, "c": 8.821, "beta": 107.52}, "sites": [["Rb", "1a", 0, 0, 0], ["Rb", "1e", 0.5, 0.5, 0], ["Mg", "1f", 0, 0.5, 0.5], ["U", "1g", 0.5, 0, 0.5], ["Te", "2m", 0.2269, 0, 0.6915], ["Te", "2n", 0.2653, 0.5, 0.2977]], "relaxed_in": "r²SCAN+rVV10", "starting_structure": "a calculated one from the Alexandria database"}, "values": {"magnetic_order": "ferromagnetic", "kind_of_order_is_decided_in_this_method": false, "net_moment_μB_per_formula_unit": 2.0, "magnetisation_T": 0.081, "site_moments_μB": {"U": 2.22, "Te1": -0.07, "Te2": -0.08}, "spin_polarisation_at_fermi_level_percent": 100, "whole_band_gap_of_the_insulating_spin_eV": 2.09, "with_spin_orbit": {"sizes_of_spin_moments_μB": {"U": 2.08}, "net_spin_moment_μB_per_formula_unit": 1.93}, "without_it_on_the_same_k_points": {"sizes_of_spin_moments_μB": {"U": 2.23}, "net_spin_moment_μB_per_formula_unit": 2.0}, "list_of_orders": [{"order": "spins opposed in none of the U–U pairs at 4.49 Å, all at 7.65 Å and all at 8.82 Å", "energy_meV_per_magnetic_atom": -12.8}, {"order": "spins opposed in none of the U–U pairs at 4.49 Å, none at 7.65 Å and all at 8.82 Å", "energy_meV_per_magnetic_atom": -11.0}, {"order": "spins opposed in all of the U–U pairs at 4.49 Å, none at 7.65 Å and all at 8.82 Å", "energy_meV_per_magnetic_atom": -0.8}, {"order": "spins opposed in all of the U–U pairs at 4.49 Å, none at 7.65 Å and none at 8.82 Å", "energy_meV_per_magnetic_atom": -0.6}, {"order": "parallel spins", "energy_meV_per_magnetic_atom": 0}]}, "ground_state": {"method": "r²SCAN+rVV10", "program": "dft", "energy_above_hull_meV_per_atom": 27}, "notes_on_the_results": {"notes": ["By their coarse meshes of k-points, the list's energies can be several meV off.", "The magnetic order is undecided, since the lowest states are too close to rank with confidence. One of them has opposed spins and no net moment, and the values are for another.", "This is the lowest state found from nine collinear starts. The list's distances and energies, per U, are from rougher runs with fewer k-points, on the structure relaxed from parallel spins. With the two compared states relaxed and with the full k-points, the best other state lies 1.9 meV per U higher. The list leaves out further states, from +1.8 up.", "It is a half-metal, with its gap in the minority spin. DFT can miss strong correlation in the 5f bands of uranium, so the real states at the Fermi level may be quite different."]}}